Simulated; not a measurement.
{"formula": "Cr2CAs", "space_group": "P6_3/mmc", "property": "magnetic ground state among collinear orders", "method": {"name": "r²SCAN", "program": "dft", "known_error": "On metals of V to Ni other than oxides and halides in our tests, it told rightly whether a magnet has a net moment or is an antiferromagnet in 82 of 96, made strong magnets' net moments 14% too large on average, and gave moments to 13 of 22 that have no magnetic order. Its competing phases and elements may have used any of our builds. Put on one zero, their energies agreed within 0.13 meV per atom in nine of ten, but about one magnetic run in fifty ended in another state."}, "notes": ["The moments are spins alone, and a site's is that within a sphere whose radius is about 0.4 of its atom's shortest bond.", "r²SCAN puts the magnetic metals Cr, Fe and Co too low in energy beside many of their compounds, so one that has been made can seem unstable, most of all where that element is among its competing phases.", "Plain r²SCAN's moments in the antiferromagnetic metals that we tested were about right where the measured ones are large, but 1 to 2 μB too high where those are about 2 μB or less. Plain r²SCAN also gives moments, small or large, to many metals that have no magnetic order."], "caution": "Some of these results are doubtful; see the notes after them.", "structure": {"cell": {"a": 3.138, "c": 11.201}, "sites": [["Cr", "4f", "1/3", "2/3", 0.589], ["C", "2a", 0, 0, 0], ["As", "2c", "1/3", "2/3", 0.25]], "relaxed_in": "r²SCAN", "starting_structure": "a calculated one from the Open Quantum Materials Database"}, "values": {"magnetic_order": "antiferromagnetic", "kind_of_order_is_decided_in_this_method": true, "net_moment_μB_per_formula_unit": 0.0, "site_moments_μB": {"Cr": [2.02, -2.02], "As": [0.14, -0.14]}, "list_of_orders": [{"order": "the ground state's order (spins opposed in all of the Cr–Cr pairs at 2.79 Å and none at 3.60 Å)", "energy_meV_per_magnetic_atom": -117}, {"order": "spins opposed in all of the Cr–Cr pairs at 2.79 Å and all at 3.60 Å", "energy_meV_per_magnetic_atom": -43}, {"order": "spins opposed in half of the Cr–Cr pairs at 2.79 Å and half at 3.60 Å", "energy_meV_per_magnetic_atom": -39}, {"order": "parallel spins", "energy_meV_per_magnetic_atom": 0}]}, "ground_state": {"method": "r²SCAN", "program": "dft", "energy_above_hull_meV_per_atom": 71}, "notes_on_the_results": {"notes": ["By their coarse meshes of k-points, the list's energies can be several meV off.", "Spins are opposed in all of the Cr–Cr pairs at 2.69 Å and in none at 3.14 Å. The spins form (001) layers 2.0 to 3.6 Å apart, two up and two down.", "This is the lowest state found from ten collinear starts. The list's distances and energies, per Cr, are from rougher runs with fewer k-points, on the structure relaxed from parallel spins. With the two compared states relaxed and with the full k-points, this state lies 147 meV per Cr below parallel spins. The list leaves out further states, from +3.4 up."]}}